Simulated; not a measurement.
{"formula": "CsCeBr4", "space_group": "Cmcm", "property": "band gap", "method": {"name": "HSE06, without phonons or spin–orbit coupling", "program": "dft", "known_error": "We have no test on such magnets, and in our tests on 44 magnetic insulators of 3d metals HSE06 missed the measured gap by 0.7 eV on average."}, "notes": ["Whether the gap is direct is judged in the zone of the magnetic cell, which is twice as large as the crystal's primitive cell and folds its bands.", "The remaining notes are on the crystal's structure and ground state.", "r²SCAN+U can choose the wrong magnetic order, or give one to a crystal that really has none."], "caution": "Some of these results are doubtful; see the notes after them.", "structure": {"cell": {"a": 5.932, "b": 21.82, "c": 8.284}, "sites": [["Cs", "4c", 0, 0.3324, 0.25], ["Ce", "4c", 0, 0.097, 0.25], ["Br", "4a", 0, 0, 0], ["Br", "4c", 0, 0.5928, 0.25], ["Br", "8f", 0, 0.1869, 0.004]], "relaxed_in": "r²SCAN+U (U = 1 eV on Ce)", "starting_structure": "a calculated one from the Alexandria database"}, "values": {"band_gap_eV": 4.7, "gap_type": "direct", "least_direct_gap_eV": 4.7, "sizes_of_the_largest_moments_within_atomic_spheres_μB": {"Ce": 0.99}}, "ground_state": {"method": "r²SCAN+U", "program": "dft", "energy_above_hull_meV_per_atom": 55, "band_gap_eV": 2.11, "magnetic_order": "antiferromagnetic", "kind_of_order_is_decided_in_this_method": false}, "notes_on_the_results": {"notes": ["HSE06's result is from a start with the d or f orbitals filled another way.", "From the usual start a spin shrank or turned over, and the run ended within 1 meV per atom of it, with no atom moved.", "The remaining notes are on the crystal's structure and ground state.", "The magnetic order is undecided, since the states that were compared may fill their orbitals differently."]}, "run_times": {"this_property": ["HSE06 single point with band energies, 2 runs (24 atoms, 9 k-points, bands at 7 k-points, spin-polarised): 14 to 15 min each on 32 vCPUs (Intel Xeon).", "PBEsol+U single point, 2 runs (24 atoms, 2 k-points, spin-polarised): 30 to 69 s each on 4 vCPUs (Intel Xeon).", "PBEsol+U search for the lowest filling of the orbitals (24 atoms, 2 k-points, spin-polarised, light settings): 4.4 min on 4 vCPUs (Intel Xeon).", "Together these used 16 vCPU-hours."]}}